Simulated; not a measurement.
{"formula": "Rb3LaTe2O9", "space_group": "P6_3/mmc", "property": "relaxed structure and formation energy", "method": {"name": "r²SCAN", "program": "dft", "known_error": "On oxides and halides in our tests, it missed measured formation enthalpies by 0.07 eV per atom and volumes by 1% on average. Its competing phases and elements may have used any of our builds. Put on one zero, their energies agreed within 0.13 meV per atom in nine of ten, but about one magnetic run in fifty ended in another state."}, "notes": ["A learned potential took the relaxation's first steps, and DFT finished it. No distortion of lower symmetry was looked for, except any that an order of spins or orbitals brings, so the crystal may be unstable against one.", "The values with spin–orbit coupling rest on a further run, with no atom moved. All the others leave it out.", "The hull is built from a list of measured and predicted phases of these elements, in the same method. Most of those were relaxed by a learned potential and then loosely by DFT, which in a few left the potential's cell as it was.", "A label such as Rb1 counts that element's sites, in the structure's order.", "The formation energy is relative to bcc Rb, double hcp La, trigonal Te and O₂ molecules.", "Our list of phases has no other structure of this formula, so none was compared.", "The gap in r²SCAN is typically 20 to 30% too narrow, by our tests."], "values": {"formation_energy_eV_per_atom": -1.943, "energy_above_hull_meV_per_atom": 0, "cohesive_energy_eV_per_atom": 4.36, "band_gap_eV": 3.6, "gap_is_direct": true, "least_direct_gap_eV": 3.6, "density_g_per_cm3": 5.32, "volume_Å3_per_atom": 16.55, "magnetic_order": "none", "formation_energy_with_spin_orbit_eV_per_atom": -1.934, "band_gap_with_spin_orbit_eV": 3.61, "least_direct_gap_with_spin_orbit_eV": 3.61, "dimensions_of_bonding": 3, "is_polar": false, "nearest_neighbours_Å": {"Te–O": 1.88, "La–O": 2.39, "Rb–O": 3.02}, "neighbours": {"Rb1": "12 O (6 at 3.07 and 6 at 3.12 Å) [RbO₁₂ anticuboctahedron]", "Rb2": "12 O (3 at 3.02, 6 at 3.11 and 3 at 3.36 Å) [RbO₁₂ cuboctahedron]", "La": "6 O at 2.39 Å [LaO₆ octahedron]", "Te": "6 O (3 at 1.88 and 3 at 2.03 Å) [TeO₆ octahedron, angles 76 to 97°]", "O1": "2 Te at 2.03 Å (89° apart) and 4 Rb (2 at 3.02 and 2 at 3.12 Å)", "O2": "1 Te at 1.88 Å, 1 La at 2.39 Å and 4 Rb (1 at 3.07, 2 at 3.11 and 1 at 3.36 Å)"}, "shortest_distances_of_other_pairs_Å": {"Rb–Te": 3.65, "Rb–La": 3.73}, "lowest_mixture_of_other_formulas": [{"formula": "Rb2TeO4", "space_group": "P4_122", "share_of_atoms": 0.7, "formation_energy_eV_per_atom": -1.517, "structure_is_by_analogy": true}, {"formula": "La2TeO6", "space_group": "P2_12_12_1", "share_of_atoms": 0.3, "formation_energy_eV_per_atom": -2.741, "structure_is_from": "the Materials Project"}], "energy_above_that_mixture_meV_per_atom": -58}, "structure": {"cell": {"a": 6.199, "c": 14.914}, "sites": [["Rb", "2b", 0, 0, 0.25], ["Rb", "4f", "1/3", "2/3", 0.1062], ["La", "2a", 0, 0, 0], ["Te", "4f", "1/3", "2/3", 0.6547], ["O", "6h", 0.5318, 0.0636, 0.25], ["O", "12k", 0.1824, 0.3648, 0.5914]], "relaxed_in": "r²SCAN", "before_relaxation": {"source": "a guess, made by putting other elements into another crystal's structure, and relaxing or resizing it with learned potentials", "space_group": "P6_3/mmc", "cell": {"a": 6.2, "c": 14.94}, "sites": [["Rb", "2b", 0, 0, 0.25], ["Rb", "4f", "1/3", "2/3", 0.1035], ["La", "2a", 0, 0, 0], ["Te", "4f", "1/3", "2/3", 0.6546], ["O", "6h", 0.5312, 0.0624, 0.25], ["O", "12k", 0.1821, 0.3642, 0.5905]]}}, "notes_on_the_results": {"notes": ["Through its 6 O, La shares corners with 6 Te. Through its 6 O, Te shares a face with 1 Te, and corners with 3 La. That count leaves out Rb.", "The relaxed crystal is itself among the listed phases, one built by analogy with a form of K₃LaTe₂O₉.", "No moments survive from a start with parallel spins.", "The band gap is direct, at Γ."]}, "run_times": {"relaxation_and_ground_state": ["The learned potential PET-MAD, first guess at the structure, which DFT may not use (30 atoms): 17 s on 4 vCPUs (AMD EPYC).", "r²SCAN single point, 3 runs (30 atoms): from 25 s (32 k-points) to 55 s (32 k-points, spin-polarised) on 4 vCPUs (Intel Xeon), summing to 2.1 min.", "r²SCAN relaxation (30 atoms, 32 k-points, 6 steps): 22 s on 16 vCPUs (Intel Xeon).", "r²SCAN single point with band energies (30 atoms, 32 k-points, bands at 40 k-points): 21 s on 16 vCPUs (Intel Xeon).", "r²SCAN single point with band energies (30 atoms, 32 k-points, bands at 3 k-points): 30 s on 4 vCPUs (Intel Xeon).", "r²SCAN+SOC single point with band energies (30 atoms, 32 k-points, bands at 8 k-points): 23 s on 16 vCPUs (Intel Xeon).", "Together these used 29 vCPU-minutes."]}}